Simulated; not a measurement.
{"formula": "NaAmP2S6", "space_group": "P-1", "property": "effective masses", "method": {"name": "r²SCAN without spin–orbit coupling or phonons, as the bare bands' conductivity masses, averaged over each edge's carriers at 300 K", "program": "The DFT code and BoltzTraP2 26.3.1"}, "notes": ["A carrier's mass is the harmonic mean over directions.", "The distance to the next band is the least at one k-point, among the states within 0.1 eV of the edge.", "A density-of-states mass is that of one band with both spins which would hold as many carriers.", "The moments are held in their order, which a real crystal may have lost at 300 K. Another order, even of nearly the same energy, can halve or double a heavy mass.", "In reality an actinide's 5f bands are much changed by spin–orbit coupling and by correlation, which are left out, so the figures for any edge that is made of them are only a rough guide.", "Coordinates of k are in the reciprocal axes of the conventional cell.", "The remaining notes are on the crystal's structure and ground state.", "Nearly all the compounds of Am from which the hull is built are copies of like elements' compounds, so a missing competing phase is likelier than usual.", "A partly filled 5f shell has several states in r²SCAN, and a calculation can end in one that is up to 0.1 eV per atom above the lowest, with another gap and another ranking of the magnetic orders. In our tests against measurement, r²SCAN bound trivalent americium too weakly, by about 0.8 eV for each Am atom, and tetravalent by 0.4. So it can make americium divalent where it really isn't.", "The ground state's moments on americium are the spins alone, without the orbital moments that spin–orbit coupling brings. In trivalent americium, the usual kind, the orbital moment cancels the spin, so americium may really have no moment.", "r²SCAN puts the filled 5f levels of americium too high and the empty ones too low, so the real gap may be much wider than r²SCAN's.", "r²SCAN can choose the wrong magnetic order, or give one to a crystal that really has none."], "caution": "Some of these results are doubtful; see the notes after them.", "structure": {"cell": {"a": 7.066, "b": 7.282, "c": 9.188, "alpha": 87.24, "beta": 88, "gamma": 87.74}, "sites": [["Na", "2i", 0.0262, 0.1001, 0.21], ["Am", "2i", 0.4836, 0.6183, 0.2538], ["P", "2i", 0.1427, 0.5413, 0.5321], ["P", "2i", 0.4366, 0.8927, 0.9354], ["S", "2i", 0.1366, 0.5394, 0.7518], ["S", "2i", 0.1899, 0.7854, 0.4287], ["S", "2i", 0.2117, 0.8024, 0.058], ["S", "2i", 0.3267, 0.3412, 0.4583], ["S", "2i", 0.3576, 0.3115, 0.0636], ["S", "2i", 0.3714, 0.013, 0.7411]], "relaxed_in": "r²SCAN", "starting_structure": "a guess, made by putting other elements into another crystal's structure, with its cell estimated from like compounds, by learned potentials and a fit to DFT's volumes"}, "values": {"electron_mass_mₑ": 11, "electron_masses_by_direction_mₑ": {"at 6° from [101]": 7.1, "at 19° from [1−10]": 11, "at 15° from [11−1]": 23}, "electron_density_of_states_mass_mₑ": 6.3, "effective_density_of_conduction_states_at_300_K_per_cm3": 4e+20, "conduction_bottom_at": "near k = (0.04, −0.27, 0.23)", "distance_to_the_next_conduction_band_of_its_spin_eV": 0.0, "distance_to_the_conduction_bottom_of_the_other_spin_eV": 2.59, "hole_mass_mₑ": 3.0, "hole_masses_by_direction_mₑ": {"at 8° from [11−1]": 1.5, "at 18° from [101]": 4.5, "at 22° from [1−10]": 8.6}, "hole_density_of_states_mass_mₑ": 2.5, "effective_density_of_valence_states_at_300_K_per_cm3": 9.9e+19, "valence_top_at": "Γ", "distance_to_the_next_valence_band_of_its_spin_eV": 0.04, "distance_to_the_valence_top_of_the_other_spin_eV": 0.3}, "ground_state": {"method": "r²SCAN", "program": "dft", "energy_above_hull_meV_per_atom": 0, "magnetic_order": "ferromagnetic", "kind_of_order_is_decided_in_this_method": false}, "notes_on_the_results": {"notes": ["HSE06 puts the conduction bottom at zone-boundary point k = (0.5, 0, 0), so the electrons' masses may differ from these.", "The gap of these bands, 0.26 eV, is well under HSE06's, 1.71, so their edges may be other states than the real ones, or have other shapes.", "The remaining notes are on the crystal's structure and ground state.", "The magnetic order is undecided, since the lowest states are too close to rank with confidence.", "The gap depends on the order: in r²SCAN and on the same k-points, another state, with opposed spins and no net moment, has a gap that is 0.09 eV wider."], "on_the_method": {"known_error": "We have no test on magnets or on bands as narrow as its electrons' and holes', whose masses depend strongly on the functional, and whose real carriers often hop as small polarons."}}, "run_times": {"this_property": ["r²SCAN single point with band energies, 6 runs (20 atoms, 96 k-points, spin-polarised): from 2.3 min (bands at 56 k-points) to 6.1 min (bands at 320 k-points) on 16 vCPUs (Intel Xeon), summing to 24 min.", "BoltzTraP2, band interpolation and Boltzmann transport (20 atoms, 12 bands, 586 irreducible k-points): 8 s on 4 vCPUs (AMD EPYC).", "Together these used 6.3 vCPU-hours."]}}